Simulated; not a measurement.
{"material": "Tl(0001) on TiSi(210) (FeB structure)", "family": "metal films on silicides and a germanide", "design": {"metal": "Tl(0001)", "substrate": "TiSi(210)"}, "interface": "Tl(0001) on TiSi(210) (FeB structure)", "metal_structure": "hcp", "model": "A clean film on a clean face, at 0 K. It is strained to a common cell with at least six of its atoms to a layer, and never to a smaller one or a multiple of that, even where the two lattices match, so it usually meets the face at many different sites. The work of adhesion is the work to part them, or twice the metal's surface energy if that is less. The contact angle follows from it by the Young–Dupré equation.", "method": "r²SCAN+rVV10 with PAW at 450 eV, in the DFT code. The learned potential PET-MAD searched for the face's reconstruction and the film's placing, and DFT relaxed the lowest that it found, with the ceramic's lower half held and the film's outer layers rigid. There is no dipole correction. Each material's crystal and surface energy, and an insulator's band edges, were calculated once beforehand, and aren't among this design's timed runs.", "check_against_measurements": {"summary": "No measurement of wetting was found for these crystals, so the values are unchecked. On insulating oxides and halides, the same method's changes were 0.73 J/m² off, against 0.84 for predicting none.", "properties": {}}, "work_of_adhesion_J_per_m2": 0.94, "work_to_part_J_per_m2": 1.17, "work_to_part_before_sides_relax_J_per_m2": 1.3, "work_to_part_by_PET_MAD_J_per_m2": 0.97, "given_back_as_sides_relax_J_per_m2": {"film": 0.09, "ceramic": 0.03}, "contact_angle_degrees": 0, "metal_surface_energy_J_per_m2": 0.47, "ceramic_surface_energy_mean_of_both_faces_J_per_m2": 1.82, "first_layer_above_highest_ceramic_atom_angstrom": 2.36, "first_layer_to_nearest_ceramic_atom": {"Tl–Si": {"least_angstrom": 2.8, "mean_angstrom": 3.04, "film_atoms": 14, "film_atoms_near_the_least": 12, "near_means_within_angstrom": 0.35}, "Tl–Ti": {"least_angstrom": 2.98, "mean_angstrom": 3.23, "film_atoms": 14, "film_atoms_near_the_least": 11, "near_means_within_angstrom": 0.35}}, "in_the_top_angstrom_of_a_cell_of_the_bare_face": "4 Si and 4 Ti", "area_angstrom2": 145.5, "film_principal_strains": [0.0545, -0.0652], "angle_as_laid_between_film_shortest_in_plane_bond_and_face_shortest_repeat_degrees": 12.2, "k_mesh": [3, 2, 1], "crystals": ["TiSi is indexed in Pnma, with a = 6.490 Å, b = 3.627 Å, c = 4.982 Å, as DFT relaxed it. It started from the Materials Project's entry mp-7092, which PET-MAD relaxed first."], "structure_relaxed_by_PET_MAD": {"cell_angstrom": [[-9.734, 0.0, 0.0], [0.0, -14.945, 0.0], [0.0, 0.0, 30.233]], "elements": ["Si", "Si", "Si", "Si", "Si", "Si", "Ti", "Ti", "Ti", "Ti", "Ti", "Ti", "Ti", "Ti", "Ti", "Ti", "Ti", "Ti", "Si", "Si", "Si", "Si", "Si", "Si", "Si", "Si", "Si", "Si", "Si", "Si", "Ti", "Ti", "Ti", "Ti", "Ti", "Ti", "Ti", "Ti", "Ti", "Ti", "Ti", "Ti", "Si", "Si", "Si", "Si", "Si", "Si", "Si", "Si", "Si", "Si", "Si", "Si", "Ti", "Ti", "Ti", "Ti", "Ti", "Ti", "Ti", "Ti", "Ti", "Ti", "Ti", "Ti", "Si", "Si", "Si", "Si", "Si", "Si", "Si", "Si", "Si", "Si", "Si", "Si", "Ti", "Ti", "Ti", "Ti", "Ti", "Ti", "Ti", "Ti", "Ti", "Ti", "Ti", "Ti", "Si", "Si", "Si", "Si", "Si", "Si", "Tl", "Tl", "Tl", "Tl", "Tl", "Tl", "Tl", "Tl", "Tl", "Tl", "Tl", "Tl", "Tl", "Tl", "Tl", "Tl", "Tl", "Tl", "Tl", "Tl", "Tl", "Tl", "Tl", "Tl", "Tl", "Tl", "Tl", "Tl", "Tl", "Tl", "Tl", "Tl", "Tl", "Tl", "Tl", "Tl", "Tl", "Tl", "Tl", "Tl", "Tl", "Tl", "Tl", "Tl", "Tl", "Tl", "Tl", "Tl", "Tl", "Tl", "Tl", "Tl", "Tl", "Tl", "Tl", "Tl"], "positions_angstrom": [[-8.055, -9.215, 5.5], [-8.055, -4.233, 5.5], [-8.055, -14.197, 5.5], [-3.188, -8.224, 5.5], [-3.188, -3.242, 5.5], [-3.188, -13.206, 5.5], [-5.55, -9.362, 5.908], [-5.55, -4.381, 5.908], [-5.55, -14.344, 5.908], [-0.683, -8.076, 5.908], [-0.683, -3.094, 5.908], [-0.683, -13.058, 5.908], [-7.527, -6.827, 6.324], [-7.527, -1.845, 6.324], [-7.527, -11.809, 6.324], [-2.659, -5.629, 6.324], [-2.659, -0.648, 6.324], [-2.659, -10.611, 6.324], [-0.09, -5.647, 6.177], [-0.09, -0.666, 6.177], [-0.09, -10.629, 6.177], [-4.957, -6.809, 6.176], [-4.957, -1.827, 6.176], [-4.957, -11.791, 6.176], [-1.02, -9.289, 8.049], [-1.02, -4.307, 8.049], [-1.02, -14.27, 8.049], [-5.888, -8.148, 8.049], [-5.888, -3.167, 8.049], [-5.888, -13.13, 8.049], [-3.328, -8.11, 8.169], [-3.328, -3.128, 8.169], [-3.328, -13.092, 8.169], [-8.194, -9.326, 8.169], [-8.194, -4.345, 8.169], [-8.194, -14.308, 8.169], [-0.454, -6.833, 8.676], [-0.454, -1.851, 8.676], [-0.454, -11.814, 8.676], [-5.322, -5.622, 8.676], [-5.322, -0.64, 8.676], [-5.322, -10.604, 8.676], [-2.758, -5.704, 8.822], [-2.758, -0.722, 8.822], [-2.758, -10.685, 8.822], [-7.625, -6.751, 8.822], [-7.625, -1.769, 8.822], [-7.625, -11.733, 8.822], [-8.552, -8.216, 10.444], [-8.552, -3.239, 10.444], [-8.552, -13.199, 10.452], [-3.68, -9.216, 10.456], [-3.687, -4.234, 10.436], [-3.687, -14.2, 10.452], [-5.996, -8.098, 10.625], [-6.0, -3.121, 10.638], [-6.0, -13.088, 10.642], [-1.129, -9.334, 10.642], [-1.13, -4.363, 10.628], [-1.133, -14.316, 10.638], [-3.084, -6.827, 11.127], [-3.089, -1.843, 11.135], [-3.083, -11.807, 11.139], [-7.955, -5.63, 11.141], [-7.955, -0.65, 11.123], [-7.951, -10.611, 11.125], [-5.398, -5.672, 11.242], [-5.404, -0.685, 11.256], [-5.395, -10.649, 11.24], [-0.535, -6.792, 11.253], [-0.533, -1.806, 11.233], [-0.531, -11.763, 11.251], [-1.443, -8.156, 13.097], [-1.46, -3.182, 13.021], [-1.45, -13.139, 13.057], [-6.317, -9.26, 13.02], [-6.319, -4.302, 13.043], [-6.32, -14.271, 13.096], [-8.618, -8.117, 12.959], [-8.629, -3.159, 12.967], [-8.626, -13.112, 12.981], [-3.746, -9.315, 12.995], [-3.762, -4.32, 12.937], [-3.756, -14.302, 12.985], [-5.735, -6.843, 13.459], [-5.73, -1.88, 13.46], [-5.75, -11.833, 13.425], [-0.869, -5.595, 13.45], [-0.872, -0.625, 13.418], [-0.882, -10.595, 13.471], [-3.222, -6.714, 13.761], [-3.214, -1.763, 13.782], [-3.242, -11.731, 13.787], [-8.095, -5.724, 13.804], [-8.102, -0.754, 13.762], [-8.085, -10.682, 13.745], [-12.846, -7.866, 16.389], [-9.336, -8.803, 15.965], [-5.737, -9.915, 15.935], [-11.887, -10.911, 16.369], [-8.608, -12.073, 16.206], [-14.844, -13.192, 16.027], [-11.538, -14.158, 15.963], [-8.007, -15.181, 16.522], [-14.338, -16.317, 16.369], [-10.593, -17.451, 15.944], [-7.159, -18.469, 15.951], [-13.41, -19.531, 15.996], [-9.982, -5.652, 16.386], [-6.587, -6.79, 16.347], [-14.555, -7.65, 19.233], [-10.931, -8.679, 19.153], [-7.576, -9.776, 18.862], [-13.803, -10.825, 19.042], [-10.314, -11.917, 19.178], [-6.775, -12.952, 19.125], [-13.122, -14.027, 18.989], [-9.751, -15.108, 19.221], [-6.152, -16.184, 19.281], [-12.419, -17.251, 18.97], [-8.949, -18.286, 19.029], [-15.224, -19.376, 18.963], [-11.806, -20.431, 19.147], [-8.26, -6.539, 19.133], [-12.8, -8.89, 21.975], [-9.323, -9.958, 21.975], [-5.846, -11.026, 21.975], [-12.104, -12.093, 21.975], [-8.628, -13.161, 21.975], [-14.885, -14.228, 21.975], [-11.409, -15.296, 21.975], [-7.932, -16.363, 21.975], [-14.19, -17.431, 21.975], [-10.714, -18.498, 21.975], [-7.237, -19.566, 21.975], [-13.495, -20.633, 21.975], [-10.018, -6.755, 21.975], [-6.542, -7.823, 21.975], [-14.19, -7.467, 24.733], [-10.714, -8.535, 24.733], [-7.237, -9.602, 24.733], [-13.495, -10.67, 24.733], [-10.018, -11.737, 24.733], [-6.542, -12.805, 24.733], [-12.8, -13.872, 24.733], [-9.323, -14.94, 24.733], [-5.846, -16.007, 24.733], [-12.104, -17.075, 24.733], [-8.628, -18.142, 24.733], [-14.885, -19.21, 24.733], [-11.409, -20.277, 24.733], [-7.932, -6.4, 24.733]]}, "structure_relaxed_by_DFT": {"cell_angstrom": [[-9.734, 0.0, 0.0], [0.0, -14.945, 0.0], [0.0, 0.0, 30.233]], "elements": ["Si", "Si", "Si", "Si", "Si", "Si", "Ti", "Ti", "Ti", "Ti", "Ti", "Ti", "Ti", "Ti", "Ti", "Ti", "Ti", "Ti", "Si", "Si", "Si", "Si", "Si", "Si", "Si", "Si", "Si", "Si", "Si", "Si", "Ti", "Ti", "Ti", "Ti", "Ti", "Ti", "Ti", "Ti", "Ti", "Ti", "Ti", "Ti", "Si", "Si", "Si", "Si", "Si", "Si", "Si", "Si", "Si", "Si", "Si", "Si", "Ti", "Ti", "Ti", "Ti", "Ti", "Ti", "Ti", "Ti", "Ti", "Ti", "Ti", "Ti", "Si", "Si", "Si", "Si", "Si", "Si", "Si", "Si", "Si", "Si", "Si", "Si", "Ti", "Ti", "Ti", "Ti", "Ti", "Ti", "Ti", "Ti", "Ti", "Ti", "Ti", "Ti", "Si", "Si", "Si", "Si", "Si", "Si", "Tl", "Tl", "Tl", "Tl", "Tl", "Tl", "Tl", "Tl", "Tl", "Tl", "Tl", "Tl", "Tl", "Tl", "Tl", "Tl", "Tl", "Tl", "Tl", "Tl", "Tl", "Tl", "Tl", "Tl", "Tl", "Tl", "Tl", "Tl", "Tl", "Tl", "Tl", "Tl", "Tl", "Tl", "Tl", "Tl", "Tl", "Tl", "Tl", "Tl", "Tl", "Tl", "Tl", "Tl", "Tl", "Tl", "Tl", "Tl", "Tl", "Tl", "Tl", "Tl", "Tl", "Tl", "Tl", "Tl"], "positions_angstrom": [[-8.055, -9.215, 5.5], [-8.055, -4.233, 5.5], [-8.055, -14.197, 5.5], [-3.188, -8.224, 5.5], [-3.188, -3.242, 5.5], [-3.188, -13.206, 5.5], [-5.55, -9.362, 5.908], [-5.55, -4.381, 5.908], [-5.55, -14.344, 5.908], [-0.683, -8.076, 5.908], [-0.683, -3.094, 5.908], [-0.683, -13.058, 5.908], [-7.527, -6.827, 6.324], [-7.527, -1.845, 6.324], [-7.527, -11.809, 6.324], [-2.659, -5.629, 6.324], [-2.659, -0.648, 6.324], [-2.659, -10.611, 6.324], [-0.09, -5.647, 6.177], [-0.09, -0.666, 6.177], [-0.09, -10.629, 6.177], [-4.957, -6.809, 6.176], [-4.957, -1.827, 6.176], [-4.957, -11.791, 6.176], [-1.02, -9.289, 8.049], [-1.02, -4.307, 8.049], [-1.02, -14.27, 8.049], [-5.888, -8.148, 8.049], [-5.888, -3.167, 8.049], [-5.888, -13.13, 8.049], [-3.328, -8.11, 8.169], [-3.328, -3.128, 8.169], [-3.328, -13.092, 8.169], [-8.194, -9.326, 8.169], [-8.194, -4.345, 8.169], [-8.194, -14.308, 8.169], [-0.454, -6.833, 8.676], [-0.454, -1.851, 8.676], [-0.454, -11.814, 8.676], [-5.322, -5.622, 8.676], [-5.322, -0.64, 8.676], [-5.322, -10.604, 8.676], [-2.758, -5.704, 8.822], [-2.758, -0.722, 8.822], [-2.758, -10.685, 8.822], [-7.625, -6.751, 8.822], [-7.625, -1.769, 8.822], [-7.625, -11.733, 8.822], [-8.575, -8.206, 10.442], [-8.578, -3.226, 10.445], [-8.577, -13.189, 10.45], [-3.703, -9.227, 10.45], [-3.711, -4.247, 10.432], [-3.713, -14.213, 10.452], [-6.015, -8.098, 10.634], [-6.023, -3.118, 10.646], [-6.017, -13.086, 10.652], [-1.146, -9.332, 10.646], [-1.15, -4.359, 10.635], [-1.158, -14.312, 10.653], [-3.131, -6.83, 11.104], [-3.132, -1.851, 11.112], [-3.131, -11.812, 11.114], [-7.998, -5.622, 11.119], [-7.997, -0.646, 11.103], [-7.997, -10.604, 11.105], [-5.439, -5.664, 11.233], [-5.441, -0.682, 11.26], [-5.434, -10.641, 11.242], [-0.57, -6.796, 11.252], [-0.571, -1.808, 11.242], [-0.571, -11.77, 11.249], [-1.497, -8.152, 13.058], [-1.51, -3.186, 13.011], [-1.495, -13.129, 13.048], [-6.369, -9.254, 13.019], [-6.366, -4.308, 13.024], [-6.368, -14.267, 13.075], [-8.673, -8.118, 12.959], [-8.682, -3.151, 12.974], [-8.672, -13.11, 12.976], [-3.808, -9.309, 12.978], [-3.814, -4.33, 12.938], [-3.812, -14.3, 12.988], [-5.775, -6.841, 13.432], [-5.776, -1.883, 13.463], [-5.781, -11.826, 13.423], [-0.912, -5.595, 13.448], [-0.923, -0.621, 13.43], [-0.904, -10.58, 13.451], [-3.255, -6.723, 13.742], [-3.258, -1.764, 13.75], [-3.263, -11.716, 13.759], [-8.127, -5.725, 13.783], [-8.136, -0.752, 13.741], [-8.116, -10.69, 13.717], [-12.822, -7.874, 16.362], [-9.356, -8.818, 15.926], [-5.677, -9.953, 15.931], [-11.88, -10.898, 16.301], [-8.547, -12.102, 16.177], [-14.802, -13.259, 15.941], [-11.465, -14.132, 15.964], [-7.966, -15.214, 16.496], [-14.27, -16.316, 16.359], [-10.591, -17.419, 15.932], [-7.124, -18.443, 15.942], [-13.423, -19.538, 15.987], [-9.97, -5.624, 16.375], [-6.621, -6.822, 16.299], [-14.577, -7.678, 19.164], [-10.905, -8.713, 19.08], [-7.533, -9.794, 18.83], [-13.761, -10.821, 18.969], [-10.258, -11.948, 19.094], [-6.726, -12.991, 19.057], [-13.11, -14.027, 18.946], [-9.766, -15.118, 19.155], [-6.167, -16.214, 19.228], [-12.388, -17.272, 18.94], [-8.951, -18.277, 18.95], [-15.228, -19.387, 18.941], [-11.833, -20.463, 19.093], [-8.261, -6.542, 19.057], [-12.824, -8.879, 21.85], [-9.348, -9.946, 21.85], [-5.871, -11.014, 21.85], [-12.129, -12.081, 21.85], [-8.652, -13.149, 21.85], [-14.91, -14.216, 21.85], [-11.434, -15.284, 21.85], [-7.957, -16.352, 21.85], [-14.215, -17.419, 21.85], [-10.738, -18.486, 21.85], [-7.262, -19.554, 21.85], [-13.519, -20.622, 21.85], [-10.043, -6.744, 21.85], [-6.566, -7.811, 21.85], [-14.215, -7.455, 24.608], [-10.738, -8.523, 24.608], [-7.262, -9.59, 24.608], [-13.519, -10.658, 24.608], [-10.043, -11.726, 24.608], [-6.566, -12.793, 24.608], [-12.824, -13.86, 24.608], [-9.348, -14.928, 24.608], [-5.871, -15.996, 24.608], [-12.129, -17.063, 24.608], [-8.652, -18.131, 24.608], [-14.91, -19.198, 24.608], [-11.434, -20.266, 24.608], [-7.957, -6.388, 24.608]]}, "work_of_adhesion_is_capped": "The calculated work to part is larger than the metal's own work of cohesion, so the work of adhesion is the latter. The work to part is the interface's, and a margin of under about 0.1 J/m² doesn't settle which would break first.", "run_times": ["search of a film's placings with PET-MAD (152 atoms): 90 s on 16 vCPUs (AMD EPYC).", "r²SCAN+rVV10 relaxation of a slab, 5 runs (56 to 152 atoms): 107 to 493 s each on 16 vCPUs (AMD EPYC, Intel Xeon)."]}